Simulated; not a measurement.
{"formula": "MnNbO4", "space_group": "Pm", "property": "electric field gradients and quadrupole couplings", "method": {"name": "r²SCAN+U (U = 1.7 eV on Mn)", "program": "dft", "known_error": "In our tests on 74 crystals, none a known magnet or with a U, 83 quadrupole couplings lay typically 10% from the measured ones, but small ones can be far off, and in four salts with nearly degenerate d orbitals Fe's Mössbauer splittings were mostly 1.6 to 3 times too large."}, "notes": ["The gradients are for atoms at rest. Vzz is the tensor's principal value of largest size. A coupling is the size of eQVzz/h, for the isotope's tabulated quadrupole moment Q (Stone, IAEA, INDC(NDS)-0833, 2021). A site's number counts its element's sites in the structure's order.", "The gradients are those of the magnetic state, whose order, uneven filling of the orbitals or slight distortion can give a site a gradient or an asymmetry that the structure's symmetry forbids. Where it makes a site's atoms differ, the largest is given. An NQR line leaves out the hyperfine field of that order, which would split it.", "The remaining notes are on the crystal's structure and ground state.", "In our tests on oxides, the gap in r²SCAN with a U missed measured ones by 0.5 eV on average, and was about as often too wide as too narrow.", "r²SCAN+U can choose the wrong magnetic order, or give one to a crystal that really has none."], "caution": "Some of these results are doubtful; see the notes after them.", "values": {"sites": {"Mn": {"Vzz_1e21_V_per_m2": -2.41, "asymmetry": 0.17, "isotope": "55Mn", "quadrupole_coupling_size_MHz": 19.2, "highest_NQR_line_MHz": 5.73}, "Nb1": {"Vzz_1e21_V_per_m2": 7.08, "asymmetry": 0.21, "Vzz_axis": "towards a neighbouring O", "isotope": "93Nb", "quadrupole_coupling_size_MHz": 54.8, "highest_NQR_line_MHz": 9.09}, "Nb2": {"Vzz_1e21_V_per_m2": 4.64, "asymmetry": 0.92, "Vzz_axis": "at 55° to its shortest bond (to O)", "isotope": "93Nb", "quadrupole_coupling_size_MHz": 35.9, "highest_NQR_line_MHz": 5.54}, "O1": {"Vzz_1e21_V_per_m2": -6.51, "asymmetry": 0.24, "isotope": "17O", "quadrupole_coupling_size_MHz": 4.03, "highest_NQR_line_MHz": 1.19}, "O2": {"Vzz_1e21_V_per_m2": -6.18, "asymmetry": 0.28, "isotope": "17O", "quadrupole_coupling_size_MHz": 3.83, "highest_NQR_line_MHz": 1.13}, "O3": {"Vzz_1e21_V_per_m2": -4.46, "asymmetry": 0.47, "isotope": "17O", "quadrupole_coupling_size_MHz": 2.76, "highest_NQR_line_MHz": 0.797}, "O4": {"Vzz_1e21_V_per_m2": 3.19, "asymmetry": 0.81, "isotope": "17O", "quadrupole_coupling_size_MHz": 1.98, "highest_NQR_line_MHz": 0.539}, "O5": {"Vzz_1e21_V_per_m2": -2.58, "asymmetry": 0.34, "isotope": "17O", "quadrupole_coupling_size_MHz": 1.6, "highest_NQR_line_MHz": 0.47}, "O6": {"Vzz_1e21_V_per_m2": 3.42, "asymmetry": 0.46, "isotope": "17O", "quadrupole_coupling_size_MHz": 2.12, "highest_NQR_line_MHz": 0.611}}}, "structure": {"cell": {"a": 4.607, "b": 5.727, "c": 5.388, "beta": 96.54}, "sites": [["Mn", "2c", 0, 0.2426, 0], ["Nb", "1a", 0.4553, 0, 0.5294], ["Nb", "1b", 0.9366, 0.5, 0.4847], ["O", "1a", 0.2106, 0, 0.1843], ["O", "1a", 0.7684, 0, 0.8295], ["O", "1b", 0.1718, 0.5, 0.1928], ["O", "1b", 0.8071, 0.5, 0.8226], ["O", "2c", 0.2468, 0.246, 0.6523], ["O", "2c", 0.7154, 0.2468, 0.3615]], "relaxed_in": "r²SCAN+U (U = 1.7 eV on Mn)", "starting_structure": "a calculated one from the Alexandria database"}, "ground_state": {"method": "r²SCAN+U", "program": "dft", "energy_above_hull_meV_per_atom": 70, "magnetic_order": "antiferromagnetic"}, "notes_on_the_results": {"notes": ["By Löwdin's projections, Nb1's d orbitals hold 2.97 electrons, and dxy + dx²−y² − (dxz + dyz)/2 − dz² is +0.10, with z along the axis of Vzz; Nb2's d orbitals hold 3.05 electrons, and dxy + dx²−y² − (dxz + dyz)/2 − dz² is +0.02, with z along the axis of Vzz. These counts move charge from anions to cations, so they compare only between sites with like neighbours, and to about 0.03 electron. A positive imbalance makes Vzz more positive, but uneven p orbitals, which aren't counted, often outweigh it.", "Where the asymmetry is near 1, Vzz's sign and axis say little.", "The remaining notes are on the crystal's structure and ground state.", "Another structure of this formula, one built by analogy in space group Cmmm, lies 50 meV per atom below the crystal.", "The electrons with a U may settle in several states, and this is the lowest that a search found in this cell."]}, "run_times": {"this_property": ["r²SCAN+U single point with electric field gradients (12 atoms, 280 k-points, spin-polarised): 88 s on 16 vCPUs (Intel Xeon).", "r²SCAN+U single point (12 atoms, 280 k-points, spin-polarised): 1.7 min on 16 vCPUs (Intel Xeon).", "Together these used 50 vCPU-minutes."]}}